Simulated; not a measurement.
{"formula": "YGaI4", "space_group": "C2/m", "property": "effective masses", "method": {"name": "r²SCAN+rVV10 without spin–orbit coupling or phonons, as the bare bands' conductivity masses, averaged over each edge's carriers at 300 K", "program": "The DFT code and BoltzTraP2 26.3.1", "known_error": "In our tests against HSE06 with spin–orbit coupling, r²SCAN's mean masses were 8% off for the electrons of 12 semiconductors and 13% off for the holes of nine, which were mostly too light."}, "notes": ["The layers lie in the bc plane.", "A carrier's mass is the harmonic mean over directions.", "The distance to the next band is the least at one k-point, among the states within 0.1 eV of the edge.", "Spin–orbit coupling on its heavy atoms can change the masses markedly.", "Values are capped at 50 mₑ. A heavier mass is only rough, and the interpolation's noise can make it far too light.", "Coordinates of k are in the reciprocal axes of the conventional cell.", "The remaining notes are on the crystal's structure and ground state.", "The gap of a halide in r²SCAN+rVV10 is typically 25 to 35% too narrow, by our tests."], "structure": {"cell": {"a": 15.622, "b": 4.401, "c": 7.963, "beta": 119.02}, "sites": [["Y", "2a", 0, 0, 0], ["Ga", "2d", 0, 0.5, 0.5], ["I", "4i", 0.1258, 0, 0.8157], ["I", "4i", 0.3712, 0, 0.7226]], "relaxed_in": "r²SCAN+rVV10", "starting_structure": "a calculated one from the Alexandria database"}, "values": {"electron_mass_mₑ": 1.0, "electron_masses_by_direction_mₑ": {"along b": 0.35, "at 19° from the normal to the ab plane": 36, "at 19° from a": "over 50"}, "electron_mass_within_layers_mₑ": 0.7, "electron_density_of_states_mass_mₑ": 4.4, "effective_density_of_conduction_states_at_300_K_per_cm3": 2.3e+20, "conduction_bottom_at": "zone-boundary point k = (1, 0, 0)", "distance_to_the_next_conduction_band_eV": 1.13, "hole_mass_mₑ": 0.56, "hole_masses_by_direction_mₑ": {"at 14° from c": 0.35, "along b": 0.63, "at 14° from the normal to the bc plane": 1.1}, "hole_mass_within_layers_mₑ": 0.46, "hole_density_of_states_mass_mₑ": 0.6, "effective_density_of_valence_states_at_300_K_per_cm3": 1.2e+19, "valence_top_at": "zone-boundary point k = (0, 0, 0.5)", "distance_to_the_next_valence_band_eV": 1.28}, "ground_state": {"method": "r²SCAN+rVV10", "program": "dft", "energy_above_hull_meV_per_atom": 54, "magnetic_order": "none"}, "notes_on_the_results": {"notes": ["Electrons, whose edge lies at the zone-boundary point k = (1, 0, 0): 0.35 mₑ along b, 35.5 at 19° from the normal to the ab plane and 160 at 19° from a, with a harmonic mean of 1.04. Within the layers the mass runs from 0.35 mₑ along b to 62 along c, with a harmonic mean of 0.70. Their density-of-states mass, with all bands and valleys, is 4.37 mₑ. At the edge's own wavevector, the next band lies 1.29 eV higher. Among the states within 0.1 eV of the edge, that vertical distance falls to about 1.13 eV."]}, "run_times": {"this_property": ["r²SCAN+rVV10 single point with band energies (6 atoms, 45 k-points, bands at 72 k-points): 16 s on 4 vCPUs (Intel Xeon).", "r²SCAN+rVV10 single point with band energies, 4 runs (6 atoms, 45 k-points): from 5 s (bands at 253 k-points) to 8 s (bands at 279 k-points) on 16 vCPUs, summing to 25 s.", "BoltzTraP2, band interpolation and Boltzmann transport (6 atoms, 2 bands, 568 irreducible k-points): 7 s on 4 vCPUs (Intel Xeon).", "Together these used 8.2 vCPU-minutes."]}}